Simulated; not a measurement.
{"formula": "NaMgCrF6", "space_group": "P-31c", "property": "magnetocrystalline anisotropy and orbital moments", "method": {"name": "r²SCAN with spin–orbit coupling, in the projected form, by second variation", "program": "dft", "known_error": "On insulators with first-row d³ or high-spin d⁵ ions in our tests, it missed the measured anisotropy by up to 0.35 meV per magnetic atom. On eight of those in the DFT code, second variation missed by up to 0.13 meV, which was half of that crystal's measured value, and gave the wrong sign for one with a tiny anisotropy. r²SCAN has no unique form for spins that can tilt. On 60 random magnets with small cells, in the DFT code but with older PAW data and coarser k-meshes, the spin–orbit part in its multicollinear form, which we trust less, differed from the projected form's by a median of 21%, and had the other sign for 6. In the projected form, second variation came within 10% of self-consistent runs for 56 of the 58 of those that had both."}, "notes": ["These values belong to the calculated collinear order, which may well not be the real one, and another order would have others.", "The anisotropy is for 0 K, and includes the dipolar energy. We haven't tested the orbital moments against measurements.", "The remaining notes are on the crystal's structure and ground state.", "In our tests on five chlorides and bromides, the gap in r²SCAN with a U was up to 1.5 eV too narrow. We have tested no fluoride, whose gap may be several eV too narrow.", "r²SCAN+U can choose the wrong magnetic order, or give one to a crystal that really has none."], "caution": "Some of these results are doubtful; see the notes after them.", "values": {"anisotropy_constant_MJ_per_m3": 0.059, "anisotropy_energy_meV_per_magnetic_atom": 0.041, "easy_axis": "c", "direction_is_clear_of_the_known_error": false, "spin_magnetisation_T": 0.31, "orbital_moments_μB": {"spins along c": {"Cr": -0.025}, "spins along [1 −1 0]": {"Cr": -0.024}}}, "structure": {"cell": {"a": 5.167, "c": 9.629}, "sites": [["Na", "2b", 0, 0, 0], ["Mg", "2c", "1/3", "2/3", 0.25], ["Cr", "2d", "2/3", "1/3", 0.25], ["F", "12i", 0.0106, 0.3668, 0.6422]], "relaxed_in": "r²SCAN+U (U = 1 eV on Cr)", "starting_structure": "a calculated one from the Alexandria database"}, "ground_state": {"method": "r²SCAN+U", "program": "dft", "energy_above_hull_meV_per_atom": 7, "magnetic_order": "ferromagnetic", "kind_of_order_is_decided_in_this_method": false}, "notes_on_the_results": {"notes": ["Spin–orbit coupling is added to the collinear state by second variation. In r²SCAN the spin moments within atomic spheres are Cr 2.40 μB. This calculation leaves out the U, so its moments and gap differ from the ground state's. Without spin–orbit coupling, and on a rough k-mesh, the gap is about 3.8 eV.", "The easy axis comes out as c. Spins at right angles to it, along [1 −1 0], cost 0.041 meV per magnetic atom more, so K = 0.059 MJ/m³. K is less than semilocal functionals usually miss by in an insulator, so which direction is easier isn't settled.", "In meV per magnetic atom, the energy along [1 −1 0] less that along c is made of +0.045 from spin–orbit coupling in second variation and −0.004 from the dipolar fields between the atoms (without a sample's shape). Half the change in each element's spin–orbit energy is Na +0.000, Mg +0.000, Cr +0.043, F +0.002. That splits what two elements cause together equally between them, and would add up to the first part if second order were exact.", "Orbital moments are means over a site's atoms, projected on orthogonalised (Löwdin) atomic orbitals, in second variation, and positive where parallel to the atom's spin.", "The anisotropy field 2|K|/M would be 0.47 T and the hardness 0.87, but no field, magnetic hardness or energy product is given as a value, since K's sign isn't settled.", "The dipolar part is summed over the spin density of the run without spin–orbit coupling. It leaves out each atom's field on itself, taking an atom to be all the points that lie nearest to it. With touching spheres as the atoms, it would be +0.001 meV per magnetic atom, in place of −0.004.", "In its projected form, r²SCAN sees the spin density only along the direction that is being tested, so a tilt of the spins away from that direction has no exchange field.", "The finest k-mesh has 384 points, with a smearing of 0.05 eV. The directions are compared by their free energies at that smearing. The PAW data and the cutoff, of 627 eV, are the defaults of the DFT code.", "The remaining notes are on the crystal's structure and ground state.", "The magnetic order is undecided, since the lowest states are too close to rank with confidence."]}, "run_times": {"this_property": ["r²SCAN single point (18 atoms, 48 k-points, spin-polarised): 9 s on 4 vCPUs (Intel Xeon).", "NumPy and SciPy, dipolar sum over the spin density: 10 s on 4 vCPUs (Intel Xeon).", "r²SCAN single point with force-theorem magnetic anisotropy, continued from the converged state (18 atoms, 48 k-points, 384-point k-mesh for the non-self-consistent bands, spin-polarised): 60 s on 4 vCPUs (Intel Xeon).", "Together these used 5.3 vCPU-minutes."]}}